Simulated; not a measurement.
{"formula": "C2H12MoN6O4", "space_group": "P2_1/m", "property": "electric field gradients and quadrupole couplings", "method": {"name": "r²SCAN+rVV10", "program": "dft", "known_error": "In our tests on 74 crystals, 83 quadrupole couplings of various elements lay typically 10% from the measured ones, and within 25% four times in five, though small ones can be far off."}, "notes": ["The gradients are for atoms at rest. Vzz is the tensor's principal value of largest size. A coupling is the size of eQVzz/h, for the isotope's tabulated quadrupole moment Q (Stone, IAEA, INDC(NDS)-0833, 2021). A site's number counts its element's sites in the structure's order.", "Our tests had no ²H, and no ¹⁴N in a molecule. Where water or a CH₃, NH₃ or NH₄ group turns, a measured coupling is an average, and can be far smaller.", "The remaining notes are on the crystal's structure and ground state.", "In a crystal of molecules, the gap in r²SCAN+rVV10 was typically 35 to 45% narrower than by G₀W₀ in our tests."], "structure": {"cell": {"a": 6.451, "b": 7.039, "c": 10.303, "beta": 98.44}, "sites": [["Mo", "2e", 0.2301, 0.25, 0.24], ["C", "2e", 0.4197, 0.25, 0.8882], ["C", "2e", 0.8008, 0.25, 0.4981], ["O", "2e", 0.2467, 0.25, 0.4117], ["O", "2e", 0.4897, 0.25, 0.1999], ["O", "4f", 0.1004, 0.0409, 0.1768], ["N", "2e", 0.6265, 0.25, 0.8904], ["N", "2e", 0.8854, 0.25, 0.6238], ["N", "4f", 0.237, 0.5863, 0.5662], ["N", "4f", 0.3185, 0.0853, 0.8897], ["H", "4f", 0.1015, 0.6272, 0.3235], ["H", "4f", 0.1594, 0.0756, 0.8788], ["H", "4f", 0.2326, 0.0386, 0.5153], ["H", "4f", 0.2936, 0.6273, 0.1195], ["H", "4f", 0.3212, 0.5939, 0.657], ["H", "4f", 0.3965, 0.5379, 0.8774]], "relaxed_in": "r²SCAN+rVV10", "starting_structure": "a calculated one from the Materials Project"}, "values": {"sites": {"Mo": {"Vzz_1e21_V_per_m2": -2.45, "asymmetry": 0.5, "isotope": "95Mo", "quadrupole_coupling_size_MHz": 1.3, "highest_NQR_line_MHz": 0.375}, "C1": {"Vzz_1e21_V_per_m2": 2.78, "asymmetry": 0.03}, "C2": {"Vzz_1e21_V_per_m2": 2.88, "asymmetry": 0.01}, "O1": {"Vzz_1e21_V_per_m2": 1.42, "asymmetry": 0.53, "isotope": "17O", "quadrupole_coupling_size_MHz": 0.877, "highest_NQR_line_MHz": 0.251}, "O2": {"Vzz_1e21_V_per_m2": 1.64, "asymmetry": 0.8, "isotope": "17O", "quadrupole_coupling_size_MHz": 1.02, "highest_NQR_line_MHz": 0.278}, "O3": {"Vzz_1e21_V_per_m2": 1.57, "asymmetry": 0.45, "isotope": "17O", "quadrupole_coupling_size_MHz": 0.969, "highest_NQR_line_MHz": 0.28}, "N1": {"Vzz_1e21_V_per_m2": -7.72, "asymmetry": 0.44, "Vzz_axis": "at 85° to the line to its nearest atom, an H", "isotope": "14N", "quadrupole_coupling_size_MHz": 3.82, "highest_NQR_line_MHz": 3.28}, "N2": {"Vzz_1e21_V_per_m2": -7.86, "asymmetry": 0.39, "Vzz_axis": "at 84° to the line to its nearest atom, an H", "isotope": "14N", "quadrupole_coupling_size_MHz": 3.88, "highest_NQR_line_MHz": 3.29}, "N3": {"Vzz_1e21_V_per_m2": -8.01, "asymmetry": 0.39, "Vzz_axis": "at 83° to the line to its nearest atom, an H", "isotope": "14N", "quadrupole_coupling_size_MHz": 3.96, "highest_NQR_line_MHz": 3.35}, "N4": {"Vzz_1e21_V_per_m2": -7.81, "asymmetry": 0.41, "Vzz_axis": "at 85° to the line to its nearest atom, an H", "isotope": "14N", "quadrupole_coupling_size_MHz": 3.86, "highest_NQR_line_MHz": 3.3}, "H1": {"Vzz_1e21_V_per_m2": 3.22, "asymmetry": 0.2, "isotope": "2H", "quadrupole_coupling_size_MHz": 0.222, "highest_NQR_line_MHz": 0.178}, "H2": {"Vzz_1e21_V_per_m2": 3.21, "asymmetry": 0.18, "isotope": "2H", "quadrupole_coupling_size_MHz": 0.222, "highest_NQR_line_MHz": 0.176}, "H3": {"Vzz_1e21_V_per_m2": 3.0, "asymmetry": 0.22, "isotope": "2H", "quadrupole_coupling_size_MHz": 0.208, "highest_NQR_line_MHz": 0.167}, "H4": {"Vzz_1e21_V_per_m2": 3.16, "asymmetry": 0.2, "isotope": "2H", "quadrupole_coupling_size_MHz": 0.218, "highest_NQR_line_MHz": 0.174}, "H5": {"Vzz_1e21_V_per_m2": 3.48, "asymmetry": 0.18, "isotope": "2H", "quadrupole_coupling_size_MHz": 0.241, "highest_NQR_line_MHz": 0.191}, "H6": {"Vzz_1e21_V_per_m2": 3.11, "asymmetry": 0.2, "isotope": "2H", "quadrupole_coupling_size_MHz": 0.215, "highest_NQR_line_MHz": 0.172}}}, "ground_state": {"method": "r²SCAN+rVV10", "program": "dft", "energy_above_hull_meV_per_atom": 7, "magnetic_order": "none"}, "notes_on_the_results": {"notes": ["By Löwdin's projections, N2's p orbital along the axis of Vzz holds 1.68 electrons, and the two across it 1.29 each on average; N3's p orbital along the axis of Vzz holds 1.68 electrons, and the two across it 1.28 each on average; N4's p orbital along the axis of Vzz holds 1.68 electrons, and the two across it 1.29 each on average. These counts move charge from anions to cations, so they compare only between sites with like neighbours, and to about 0.03 electron. In our tests such counts followed large changes of a gradient, but not always those of about 10%."]}, "run_times": {"this_property": ["r²SCAN+rVV10 single point with electric field gradients (50 atoms, 90 k-points): 17 s on 16 vCPUs (AMD EPYC).", "r²SCAN+rVV10 single point (50 atoms, 90 k-points): 24 s on 16 vCPUs (AMD EPYC).", "Together these used 11 vCPU-minutes."]}}